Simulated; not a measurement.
{"formula": "Zr2Rh2Au", "space_group": "P4/mbm", "property": "Mössbauer parameters", "of": {"nucleus": "197Au"}, "method": {"name": "r²SCAN", "program": "dft", "known_error": "Those of linear gold(I) were 11 to 38% too small, and those of square-planar gold(III) up to 1.9 mm/s off, most of all where the measured one is near zero."}, "notes": ["Spin–orbit coupling is left out, which can move the gradients at and beside Au. In our tests it moved some heavy elements' by next to nothing, and Bi's in Bi₂Se₃ by over half.", "The line was fitted to shifts from −1.47 to +2.45 mm/s, so one outside that range may be further off."], "values": {"sites": {"Au": {"isomer_shift_mm_per_s": null, "quadrupole_splitting_mm_per_s": 3.66, "Vzz_1e21_V_per_m2": 34.5, "asymmetry": 0, "Vzz_axis": "along c"}}}, "structure": {"cell": {"a": 7.409, "c": 3.266}, "sites": [["Zr", "4g", 0.1672, 0.6672, 0], ["Rh", "4h", 0.3649, 0.8649, 0.5], ["Au", "2b", 0, 0, 0.5]], "relaxed_in": "r²SCAN", "starting_structure": "a calculated one from the Alexandria database"}, "ground_state": {"method": "r²SCAN", "program": "dft", "energy_above_hull_meV_per_atom": 40, "magnetic_order": "none"}, "notes_on_the_results": {"notes": ["The parameters are for atoms at rest. Velocities are for the γ ray of 77.3 keV. The splitting has the sign of eQVzz, for the ground level's tabulated quadrupole moment Q of +547 mb (Stone, IAEA, INDC(NDS)-0833, 2021).", "At Au the isomer shift comes out as +3.12 mm/s.", "By Löwdin's projections in the DFT code, Au's d orbitals hold 9.62 electrons, and dxy + dx²−y² − (dxz + dyz)/2 − dz² is −0.07, with z along the axis of Vzz. These counts move charge from anions to cations, so they compare only between sites with like neighbours, and to about 0.03 electron. A positive imbalance makes Vzz more positive, but uneven p orbitals, which aren't counted, often outweigh it.", "The isomer shift is against a source in Pt, from the density at the nucleus by a straight line that is fitted to the measured shifts of 12 sites. It misses those by nearly a fifth of their range, so the shift isn't given as a value."]}, "run_times": {"this_property": ["r²SCAN single point with electric field gradients (10 atoms, 2,176 k-points): 80 s on 4 vCPUs (Intel Xeon).", "r²SCAN single point with electric field gradients on a coarser k-mesh as a check (10 atoms, 1,078 k-points): 47 s on 4 vCPUs (Intel Xeon).", "r²SCAN single point (10 atoms, 500 k-points): 39 s on 4 vCPUs (Intel Xeon).", "Together these used 11 vCPU-minutes."]}}